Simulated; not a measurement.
{"title": "HF breaking the Si–O back bond of (*O)₂(*SiF)SiF, on Si(100)-(2×1), with one F on each dimer atom", "sort": "cleavage of a back bond", "process": "chemical etching, by neutral molecules or atoms in a vacuum, with no ions, light or solvent", "equation": "(*O)₂(*SiF)SiF + HF(g) → (*O)(*SiF)SiF₂ + *OH", "notation": "A star marks an atom that is bound to the rest of the solid, a dot a dangling bond, and (g) one molecule or atom in the gas.", "surface": "Si(100)-(2×1), with one F on each dimer atom. An O atom was put into each of two of the reacting atom's bonds to the solid.", "molecules": ["HF, hydrogen fluoride"], "series": [{"series": "A molecule breaks one of a surface atom's bonds (the proton's relay: none; the surface: Si(100)-(2×1), with one F on each dimer atom; the site: 1; the bond: to *O (a back bond); the atom's end groups: F; the atom's bonds to the solid: 3; the O atoms in its back bonds: 2)", "what_changes": "the etchant", "here": "HF"}, {"series": "A molecule breaks one of a surface atom's bonds (the etchant: HF; the proton's relay: none; the surface: Si(100)-(2×1), with one F on each dimer atom; the site: 1; the atom's end groups: F; the atom's bonds to the solid: 3; the O atoms in its back bonds: 2; the kind of bond: one to the solid)", "what_changes": "the bond", "here": "to *O (a back bond)"}, {"series": "A molecule breaks one of a surface atom's bonds (the etchant: HF; the proton's relay: none; the surface: Si(100)-(2×1), with one F on each dimer atom; the site: 1; the bond: to *O (a back bond); the atom's end groups: F; the atom's bonds to the solid: 3)", "what_changes": "the O atoms in its back bonds", "here": "2"}, {"series": "A molecule breaks one of a surface atom's bonds (the etchant: HX; the proton's relay: none; the surface: Si(100)-(2×1), with one X on each dimer atom; the site: 1; the bond: to *O (a back bond); the atom's end groups: X; the atom's bonds to the solid: 3; the O atoms in its back bonds: 2)", "what_changes": "the halogen X", "here": "F"}], "method": {"slab": "The slab was cut from the bulk crystal, with 7 atomic layers and an H-capped back. The lowest 2 layers and their H are held. For this record DFT relaxed all but the 32 held atoms of the slab's 82 (Si₅₆H₁₆O₂F₈), in a periodic cell of 10.87 by 10.87 Å at 90° (1.18 nm²) that is 25 Å high. The cell's sides and the held atoms' places were set beforehand, with our DFT code, another plane-wave PAW code.", "dft": "Plane-wave PAW DFT in VASP 6.6.1, with a cutoff of 500 eV, a 2×2 mesh of k-points shifted from Γ by 0.5 and 0.5 of a step, Gaussian smearing of 0.01 eV and a dipole correction. Each gas is one molecule in a box, at the same cutoff. The PAW datasets are VASP's F_GW_new, H_GW, O_GW_new and Si, whose projectors are applied in real space on slabs. Structures were converged on r²SCAN+rVV10's own forces, to 0.03 eV/Å unless a doubt says otherwise, by our optimiser, in which a learned potential only chooses the next point. Each energy is then a single point from a fresh start, with its total moment held at a whole number. Where a closed shell on a slab had orbitals that polarise easily, or a narrow gap, a start with opposed moments was tried too, and a triplet if that won, if the gap was narrow or, in r²SCAN+rVV10, if one atom had filled and empty levels close together. A molecule with a small gap was tried at other total moments. Other methods began from r²SCAN+rVV10's moments, and on a slab kept an open shell's total. The lowest state is given, and that search can miss a lower one. The values in HSE06-D3(BJ), rev-vdW-DF2 and RPBE are such single points on r²SCAN+rVV10's structures, and not those methods' own minima or saddles. RPBE has no dispersion term, so can put a state that dispersion binds, as it does a large adsorbed molecule, far too high. Short launches in RPBE start each run, seed its spins, and print the charges of r²SCAN+rVV10's orbitals, which they then hold still. Their energies and forces, of which VASP can warn, aren't used. HSE06's exact exchange is on VASP's coarser grid (PRECFOCK = Fast), which by an estimate puts about 1% of such cases off by 0.02 to 0.05 eV, or over 10% of a small value.", "search": "Paths were searched with the potential PET-MAD (PET-MAD-S 1.6, learned from r²SCAN without spin), with D3(BJ) added. From 2 choices of reacting atoms it relaxed 99 poses with the bonds half made, tried to climb from 5 of them to saddles, and drove the bonds from 10 other starts, and found 15 paths, repeats included. 2 of the lowest paths were then tried in DFT. The record gives one that runs downhill from the gas if there is one, and otherwise the lowest, preferring those without side reactions. Each saddle has a negative curvature in DFT, and was followed down on both sides. A lower path, or another reaction altogether, may exist. Any barrier between the gas and the path's start wasn't searched for in DFT. Beside those counts, a second search from 23 new starts, with another learned potential, offered DFT one further path. The path that is given came from it. The lowest product was also sought by a second search, from new starts.", "clusters": "A value “on a cluster” is the slab's in HSE06-D3(BJ), plus the named method's less HSE06-D3(BJ)'s on H8F2O2Si3, which is cut from each structure around the reacting atoms, with H on its 7 cut bonds. A gas is its own cluster. Those runs are PySCF's, all-electron and scalar-relativistic (X2C), with density fitting and no counterpoise correction. The functionals are in x2c-TZVPPall with added diffuse functions, and the VV10 and rVV10 terms are evaluated on densities that were converged without them. CCSD(T) is on restricted Hartree–Fock orbitals in x2c-TZVPPall, with a frozen core, and without the empty natural orbitals that MP2 and HSE06 hardly fill. MP2 adds those orbitals and the step to x2c-QZVPPall with diffuse functions, without extrapolating. Whatever the cluster leaves out, such as most of a molecule's binding by dispersion, stays the hybrid's. As a test of the cut, the change from r²SCAN+rVV10 to HSE06-D3(BJ) in the barrier differs by 0.03 eV between cluster and slab, or 3% of that value. In six steps of deposition, ωB97M-V's values on a cluster lay a mean 0.07 eV (6%) from its values on the whole slab in our DFT code, mostly binding more, and 0.19 eV (25%) for one adsorption.", "zero_point_terms": "They are harmonic, from the vibrations of 8 atoms at and around the reacting bonds, with all the others held. DFT's are from central differences of 0.03 Å, which soften the turning of an X–H, so that a free H₂'s or HF's reads up to about 200i cm⁻¹. "}, "known_errors": ["Where 17 saddles from the same search were set against experiments, mostly for small molecules on silicon and metals, r²SCAN+rVV10's energy from the gas was off by 0.38 eV on average (70% of their mean size), and too low in 16. Against seven measured activation energies of eliminations from silanes, halodisilanes and germanes in the gas, r²SCAN+rVV10 with zero-point terms was off by 0.18 eV on average (8%), and missed our mark on the changes between like reactions (0.28 eV off, or about 100% of their mean size). On those molecules ωB97M-V (7%) and CCSD(T) (5%) met our marks. The highest step of one atom's removal didn't predict the measured activation energies of eight whole etches of Si and SiO₂, and missed our mark. Three of those, all by halogens or their atoms, had a stage for which no path to a stable product was found, and the other five were off by 0.8 eV on average (about 80%). These checks, and any counts of repeated searches, are from calculations in our DFT code, another code. The quickest 26 of 28 steps that were searched afresh in both codes had the same sort of outcome, though in one a search found only a part of the path. Their r²SCAN+rVV10 barriers and other energies differed by a mean 0.018 eV (under 2%), and by at most 0.05 eV but for two reaction energies (0.13 and 0.28 eV), whose searches probably found different products. The other 2 weren't compared.", "In a random 44 steps with a whole barrier, a harder search from another seed moved that by a mean 0.04 eV (3%), and lowered no highest saddle by over 0.05 eV, but in two it found only a barrier 0.3 or 0.5 eV (5 or 48%) higher. Of eight with a partial or stray path, it lowered one by 1.05 eV (75% of those barriers' mean). Of 11 with no barrier, it gave a saddle in one. ", "Energies are electronic ones, extrapolated to no smearing, with no zero-point, thermal or entropy terms and no spin–orbit coupling. They hold for this slab and coverage, and the slab's size wasn't varied for this case."], "reacting_bonds": {"mechanism_searched": "The reacting Si atom gains F, and the O atom from which it parts gains H.", "site_and_mechanism": "directly", "bonds_to_form": ["Si49–F83", "O81–H84"], "bonds_to_break": ["F83–H84", "Si49–O81"]}, "outcome": "Two saddles were found on the path.", "values": [{"quantity": "barrier", "definition": "The energy of saddle 1 less that of the adsorbed complex. It's the path's largest rise from a minimum to a later saddle. The path itself starts 0.03 eV above the latter, and no barrier between those two was calculated.", "eV": {"r²SCAN+rVV10": 0.83, "CCSD(T) on a cluster": 1.02, "HSE06-D3(BJ)": 0.91, "rev-vdW-DF2": 0.74, "RPBE": 0.85, "ωB97M-V on a cluster": 0.9}, "agreement": "The slab's 3 methods with dispersion span 0.17 eV, or 20% of r²SCAN+rVV10's value.", "zero_point_term_to_add_eV": {"r²SCAN+rVV10": -0.07}}, {"quantity": "saddle's energy from the gas", "definition": "The energy of saddle 1 less that of the reactants apart. It's negative where the saddle lies below the gas's level.", "eV": {"r²SCAN+rVV10": 0.47, "CCSD(T) on a cluster": 0.79, "HSE06-D3(BJ)": 0.66, "rev-vdW-DF2": 0.44, "RPBE": 0.93, "ωB97M-V on a cluster": 0.64}, "agreement": "The slab's 3 methods with dispersion agree on the sign, and span 0.22 eV, or 47% of r²SCAN+rVV10's value. RPBE, without dispersion, has the same sign as r²SCAN+rVV10.", "zero_point_term_to_add_eV": {"r²SCAN+rVV10": -0.01}}, {"quantity": "reverse barrier", "definition": "The energy of saddle 1 less that of the path's end. It's the largest such rise on the way back from the path's end.", "eV": {"r²SCAN+rVV10": 1.09, "CCSD(T) on a cluster": 1.18, "HSE06-D3(BJ)": 1.06, "rev-vdW-DF2": 1.02, "RPBE": 1.15, "ωB97M-V on a cluster": 1.1}, "agreement": "The slab's 3 methods with dispersion span 0.07 eV, or 6% of r²SCAN+rVV10's value.", "zero_point_term_to_add_eV": {"r²SCAN+rVV10": -0.1}}, {"quantity": "largest rise", "definition": "Each method's own largest rise from one state to a later one, between the reactants and the products, among the states that it calculated. In r²SCAN+rVV10 it's from the adsorbed complex to saddle 1.", "eV": {"r²SCAN+rVV10": 0.83, "CCSD(T) on a cluster": 1.02, "HSE06-D3(BJ)": 0.91, "rev-vdW-DF2": 0.74, "RPBE": 0.93, "ωB97M-V on a cluster": 0.9}, "agreement": "The slab's 3 methods with dispersion span 0.17 eV, or 20% of r²SCAN+rVV10's value.", "zero_point_term_to_add_eV": {"r²SCAN+rVV10": -0.07}}, {"quantity": "adsorption energy", "definition": "The energy of the adsorbed complex less that of the reactants apart. It's negative where the gas binds, before it reacts. Only places near the reacting sites were searched.", "eV": {"r²SCAN+rVV10": -0.37, "CCSD(T) on a cluster": -0.23, "HSE06-D3(BJ)": -0.26, "rev-vdW-DF2": -0.3, "RPBE": 0.09, "ωB97M-V on a cluster": -0.26}, "agreement": "The slab's 3 methods with dispersion agree on the sign, and span 0.11 eV, or 30% of r²SCAN+rVV10's value. RPBE, without dispersion, has the opposite sign to r²SCAN+rVV10.", "zero_point_term_to_add_eV": {"r²SCAN+rVV10": 0.06}}, {"quantity": "reaction energy", "definition": "The energy of the path's end less that of the reactants apart. It's negative where the step releases energy. The product is the minimum in which this path ends, and may not be the lowest.", "eV": {"r²SCAN+rVV10": -0.62, "CCSD(T) on a cluster": -0.39, "HSE06-D3(BJ)": -0.41, "rev-vdW-DF2": -0.59, "RPBE": -0.22, "ωB97M-V on a cluster": -0.46}, "agreement": "The slab's 3 methods with dispersion agree on the sign, and span 0.21 eV, or 34% of r²SCAN+rVV10's value. RPBE, without dispersion, has the same sign as r²SCAN+rVV10.", "zero_point_term_to_add_eV": {"r²SCAN+rVV10": 0.1}}], "rate_constants": {"about": "log₁₀ of rates in s⁻¹ over one saddle at one site, by harmonic transition-state theory. Each takes its method's energies, and r²SCAN+rVV10's quantum vibrations of the atoms that the zero-point terms cover, with those under 50 cm⁻¹ raised to that. The spread is that of the methods with dispersion. It isn't the whole error, since tunnelling, other paths, anharmonic motion and the other atoms' entropy are left out. None is given where a barrier is too low for the theory, or from a molecule that the method binds by under 3kT. They haven't been checked against measurements, and aren't rates of growth or etching.", "tables": [{"of": "From the gas over saddle 1. It's for a free site and an ideal gas at 1 Torr, and holds while adsorbed molecules mostly desorb again. None is given where they would mostly fill the site.", "rates": [{"celsius": 25, "log10_per_second": {"r²SCAN+rVV10": -4.8, "CCSD(T) on a cluster": -10.3, "HSE06-D3(BJ)": -8.0, "rev-vdW-DF2": -4.4, "RPBE": -12.7, "ωB97M-V on a cluster": -7.8}, "spread_in_decades": 5.9}, {"celsius": 250, "log10_per_second": {"r²SCAN+rVV10": -1.7, "CCSD(T) on a cluster": -4.8, "HSE06-D3(BJ)": -3.5, "rev-vdW-DF2": -1.4, "RPBE": -6.2, "ωB97M-V on a cluster": -3.4}, "spread_in_decades": 3.4}, {"celsius": 600, "log10_per_second": {"r²SCAN+rVV10": 0.0, "CCSD(T) on a cluster": -1.8, "HSE06-D3(BJ)": -1.1, "rev-vdW-DF2": 0.2, "RPBE": -2.7, "ωB97M-V on a cluster": -1.0}, "spread_in_decades": 2.0}]}, {"of": "From the adsorbed complex over saddle 1. The molecule can desorb instead, so this doesn't rank gases by how readily they react.", "rates": [{"celsius": 25, "log10_per_second": {"r²SCAN+rVV10": -0.8, "CCSD(T) on a cluster": -4.0, "HSE06-D3(BJ)": -2.1, "rev-vdW-DF2": 0.8, "RPBE": null, "ωB97M-V on a cluster": -1.8}, "spread_in_decades": 4.8}, {"celsius": 250, "log10_per_second": {"r²SCAN+rVV10": 4.7, "CCSD(T) on a cluster": 2.9, "HSE06-D3(BJ)": 3.9, "rev-vdW-DF2": 5.6, "RPBE": null, "ωB97M-V on a cluster": 4.1}, "spread_in_decades": 2.7}, {"celsius": 600, "log10_per_second": {"r²SCAN+rVV10": 7.6, "CCSD(T) on a cluster": null, "HSE06-D3(BJ)": null, "rev-vdW-DF2": 8.1, "RPBE": null, "ωB97M-V on a cluster": null}}]}, {"of": "Backwards from the path's end over saddle 1.", "rates": [{"celsius": 25, "log10_per_second": {"r²SCAN+rVV10": -4.2, "CCSD(T) on a cluster": -5.7, "HSE06-D3(BJ)": -3.7, "rev-vdW-DF2": -3.1, "RPBE": -5.3, "ωB97M-V on a cluster": -4.4}, "spread_in_decades": 2.6}, {"celsius": 250, "log10_per_second": {"r²SCAN+rVV10": 3.0, "CCSD(T) on a cluster": 2.1, "HSE06-D3(BJ)": 3.3, "rev-vdW-DF2": 3.6, "RPBE": 2.4, "ωB97M-V on a cluster": 2.8}, "spread_in_decades": 1.5}, {"celsius": 600, "log10_per_second": {"r²SCAN+rVV10": 6.8, "CCSD(T) on a cluster": 6.3, "HSE06-D3(BJ)": 7.0, "rev-vdW-DF2": 7.2, "RPBE": 6.4, "ωB97M-V on a cluster": 6.7}, "spread_in_decades": 0.9}]}]}, "notes": ["Where two minima follow each other on the path, the saddle between them wasn't located. They can differ in conformation or in bonding.", "A separate search over sites and conformers found no product of this equation alone that lies more than 0.05 eV below this path's."], "states": {"about": "All of these are r²SCAN+rVV10's, unless a key names another method. An atom's number is its place in the cell, and a bonded neighbour is any atom within about 1.3 times the sum of the covalent radii, which at a saddle can be a mere contact. Energies count from the surface before the step, with any arriving gas far away. An imaginary wavenumber is from DFT's curvature along a direction that the optimiser's model gave, so its size is roughly a lower limit. Stiff vibrations are the harmonic ones above 1300 cm⁻¹, of the atoms around the reacting bonds alone. A slab's gap and edges are those of the whole thin slab at its k-points, surface states and underside included, so they aren't the material's own. Those points omit Γ, so they can overstate even the slab's gap, and serve only to compare states. Where a molecule has no bound empty level, its LUMO is a state of its box. The dipole is the whole cell's, and is positive where its positive end is on top. Bader's charges are left out where their basins were doubtful, and on a slab with covalent bonds between like atoms, where their signs can mislead. Hirshfeld's are on another scale, and are usually several times smaller. ", "in_order": [{"state": "the surface before the step", "is": "a minimum", "lengths_Å": {"Si49–O81": 1.62}, "bonded_neighbours_Å": {"Si49": "F73 1.57, O81 1.62, O82 1.62, Si52 2.39", "O81": "Si49 1.62, Si48 1.65"}, "hirshfeld_charges_e": {"Si49": 0.46, "O81": -0.29}, "gap_eV": {"r²SCAN+rVV10": 1.55, "HSE06-D3(BJ)": 2.03}, "band_edges_from_the_vacuum_eV": {"r²SCAN+rVV10": {"highest_filled": -6.78, "lowest_empty": -5.24}, "HSE06-D3(BJ)": {"highest_filled": -7.16, "lowest_empty": -5.14}}, "dipole_e_Å": -1.08, "angles_deg": {"Si49–O81–Si48": 139}}, {"state": "the arriving gas", "is": "a molecule of HF", "lengths_Å": {"F83–H84": 0.92}, "stiff_vibrations_per_cm": [4055], "bonded_neighbours_Å": {"F83": "H84 0.92", "H84": "F83 0.92"}, "hirshfeld_charges_e": {"F83": -0.22, "H84": 0.22}, "homo_lumo_gap_eV": {"r²SCAN+rVV10": 9.72, "HSE06-D3(BJ)": 10.73}}, {"state": "the adsorbed complex", "is": "a minimum off the path, the lowest that was found with the gas whole, which may lie at another site", "energy_eV": -0.37, "lengths_Å": {"F83–H84": 0.94, "H84–O81": 1.75, "F83–Si45": 2.93}, "stiff_vibrations_per_cm": [3629], "bonded_neighbours_Å": {"Si45": "Si53 2.34, Si54 2.35, Si33 2.36, Si38 2.37", "O81": "Si49 1.63, Si48 1.68", "F83": "H84 0.94", "H84": "F83 0.94"}, "hirshfeld_charges_e": {"Si45": 0.0, "O81": -0.27, "F83": -0.18, "H84": 0.15}, "gap_eV": {"r²SCAN+rVV10": 1.57, "HSE06-D3(BJ)": 2.05}, "dipole_e_Å": -1.09}, {"state": "the path's start", "is": "a minimum", "energy_eV": -0.34, "lengths_Å": {"Si49–F83": 2.83, "O81–H84": 2.75, "F83–H84": 0.93, "Si49–O81": 1.62}}, {"state": "saddle 1", "is": "a saddle", "energy_eV": 0.47, "lengths_Å": {"Si49–F83": 1.92, "O81–H84": 1.19, "F83–H84": 1.19, "Si49–O81": 1.74}, "angles_deg": {"H84–F83–Si49": 75, "O81–Si49–F83": 72, "F83–H84–O81": 130, "Si49–O81–H84": 83}, "imaginary_wavenumber_per_cm": 875, "stiff_vibrations_per_cm": [1878], "bonded_neighbours_Å": {"Si49": "F73 1.59, F83 1.92, O82 1.67, O81 1.74, Si52 2.37", "O81": "H84 1.19, Si48 1.73, Si49 1.74", "F83": "H84 1.19, Si49 1.92", "H84": "O81 1.19, F83 1.19"}, "hirshfeld_charges_e": {"Si49": 0.42, "O81": -0.22, "F83": -0.15, "H84": 0.13}, "gap_eV": {"r²SCAN+rVV10": 1.66, "HSE06-D3(BJ)": 2.12}, "dipole_e_Å": -1.08}, {"state": "intermediate 1", "is": "a minimum", "energy_eV": -0.21, "lengths_Å": {"Si49–F83": 1.64, "O81–H84": 0.98, "F83–H84": 2.16, "Si49–O81": 1.83}}, {"state": "intermediate 2", "is": "a minimum", "energy_eV": -0.43, "lengths_Å": {"Si49–F83": 1.6, "O81–H84": 0.97, "F83–H84": 2.22, "Si49–O81": 2.0}, "stiff_vibrations_per_cm": [3608], "bonded_neighbours_Å": {"Si49": "F83 1.60, F73 1.65, O82 1.65, O81 2.00, Si52 2.39", "O81": "H84 0.97, Si48 1.73, Si49 2.00", "F83": "Si49 1.60", "H84": "O81 0.97"}, "hirshfeld_charges_e": {"Si49": 0.43, "O81": -0.2, "F83": -0.19, "H84": 0.16}, "gap_eV": {"r²SCAN+rVV10": 1.64, "HSE06-D3(BJ)": 2.1}, "dipole_e_Å": -1.04}, {"state": "saddle 2", "is": "a saddle", "energy_eV": -0.37, "lengths_Å": {"Si49–F83": 1.58, "O81–H84": 0.97, "F83–H84": 2.31, "Si49–O81": 2.42}, "angles_deg": {"H84–F83–Si49": 91, "O81–Si49–F83": 74, "F83–H84–O81": 89, "Si49–O81–H84": 105}, "stiff_vibrations_per_cm": [3693], "bonded_neighbours_Å": {"Si49": "F83 1.58, F73 1.61, O82 1.63, Si52 2.38", "O81": "H84 0.97, Si48 1.68", "F83": "Si49 1.58", "H84": "O81 0.97"}, "hirshfeld_charges_e": {"Si49": 0.46, "O81": -0.24, "F83": -0.17, "H84": 0.15}, "gap_eV": {"r²SCAN+rVV10": 1.57, "HSE06-D3(BJ)": 2.05}, "dipole_e_Å": -1.01}, {"state": "the path's end", "is": "a minimum", "energy_eV": -0.62, "lengths_Å": {"Si49–F83": 1.6, "O81–H84": 0.97, "F83–H84": 1.94, "Si49–O81": 3.33}, "stiff_vibrations_per_cm": [3733], "bonded_neighbours_Å": {"Si49": "F73 1.58, F83 1.60, O82 1.62, Si52 2.33", "O81": "H84 0.97, Si48 1.66", "F83": "Si49 1.60", "H84": "O81 0.97"}, "hirshfeld_charges_e": {"Si49": 0.47, "O81": -0.27, "F83": -0.15, "H84": 0.14}, "gap_eV": {"r²SCAN+rVV10": 1.61, "HSE06-D3(BJ)": 2.07}, "dipole_e_Å": -0.88}]}, "structures": {"about": "Positions in Å of the reacting groups and the atoms that hold them, with the vacuum along +z. The minima and saddles are r²SCAN+rVV10's. The slab is periodic in its plane, so two bonded atoms may be printed a cell apart.", "the path's start": "Si48 1.24 3.84 13.79; Si49 3.39 4.75 15.70; Si52 5.03 3.11 15.08; F73 3.43 5.03 17.24; O81 1.88 4.38 15.22; O82 3.59 6.17 14.95; F83 2.66 2.44 17.16; H84 1.74 2.59 17.30", "saddle 1": "Si48 1.17 3.84 13.84; Si49 3.43 4.65 15.70; Si52 5.07 3.06 15.06; F73 3.82 5.70 16.82; O81 1.75 4.30 15.40; O82 3.34 5.65 14.37; F83 2.83 3.44 17.07; H84 1.87 3.63 16.38", "saddle 2": "Si48 1.21 3.85 13.72; Si49 4.03 4.87 16.04; Si52 5.13 3.00 15.08; F73 5.36 5.44 16.74; O81 1.81 4.42 15.18; O82 3.59 6.04 15.01; F83 3.09 4.70 17.30; H84 1.28 4.20 15.96", "the path's end": "Si48 1.08 4.07 13.79; Si49 4.23 4.55 16.05; Si52 5.40 2.82 15.01; F73 5.14 5.29 17.12; O81 1.17 5.25 14.95; O82 3.77 5.60 14.91; F83 2.90 4.11 16.81; H84 1.50 5.02 15.83"}, "run_times": ["relaxations with the learned potential PET-MAD and D3(BJ) (82 atoms): 79 s on 8 vCPUs (AMD EPYC).", "search for the lowest product with the learned potential PET-MAD and D3(BJ) (84 atoms): 314 s on 16 vCPUs (AMD EPYC).", "search for the step's paths with the learned potential PET-MAD and D3(BJ) (84 atoms): 1,567 s on 16 vCPUs (AMD EPYC).", "starts for a second search with the learned potential PET-MAD and D3(BJ) (84 atoms): 354 s on 8 vCPUs (AMD EPYC).", "searches for saddles and their ends with a learned potential, and not DFT (84 atoms): 60 s on one shared H100.", "single points on a second search's paths with the learned potential PET-MAD and D3(BJ) (84 atoms): 60 s on 4 vCPUs (AMD EPYC).", "first guesses at the step's saddles with the learned potential PET-MAD and D3(BJ) (84 atoms): 307 s on 16 vCPUs (AMD EPYC).", "relaxations with a learned potential, and not DFT (84 atoms): 46 s on one shared H100.", "checks of the proposed structures with the learned potential PET-MAD and D3(BJ) (84 atoms): 27 s on 8 vCPUs (AMD EPYC).", "single points of a molecule or a capped cluster in HSE06-D3(BJ), ωB97M-V, r²SCAN+rVV10, in a triple-zeta basis, in PySCF, 7 runs (2 to 15 atoms): 10 to 87 s each on 8 vCPUs (AMD EPYC).", "CCSD(T) of a molecule or a capped cluster in a triple-zeta basis, with MP2 in a quadruple-zeta one, in PySCF, 2 runs (2 to 13 atoms): 10 to 141 s each on 8 vCPUs (AMD EPYC).", "CCSD(T) of a molecule or a capped cluster in a triple-zeta basis, with MP2 in a quadruple-zeta one, in PySCF, 5 runs (15 atoms): 282 to 408 s each on 16 vCPUs (AMD EPYC, Intel Xeon)."]}